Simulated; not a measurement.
{"formula": "PtV2S6", "space_group": "C2/m", "property": "band gap", "method": {"name": "HSE06, without phonons or spin–orbit coupling", "program": "dft", "known_error": "In our tests HSE06 left no gap in two magnets that are measured to have one of about 1 eV or more."}, "notes": ["The calculation keeps the crystal's symmetry, so it could miss a gap that needs orbitals or charges to order, or atoms to pair.", "The remaining notes are on the crystal's structure and ground state.", "Without a U, r²SCAN+rVV10 can turn an insulating sulfide or selenide with moments into a metal, as r²SCAN did GaV₄S₈ in our tests, though most such metals had no gap in HSE06 either.", "r²SCAN+rVV10 can give a metal moments that are too large, or that the real one lacks, and can choose the wrong order."], "structure": {"cell": {"a": 12.336, "b": 3.363, "c": 8.059, "beta": 104.21}, "sites": [["Pt", "2a", 0, 0, 0], ["V", "4i", 0.3195, 0, 0.6447], ["S", "4i", 0.0372, 0, 0.3039], ["S", "4i", 0.3147, 0, 0.357], ["S", "4i", 0.3603, 0, 0.9573]], "relaxed_in": "r²SCAN+rVV10", "starting_structure": "a calculated one from the Alexandria database"}, "values": {"band_gap_eV": 0.0}, "ground_state": {"method": "r²SCAN+rVV10", "program": "dft", "energy_above_hull_meV_per_atom": 50, "band_gap_eV": 0.0, "band_gap_with_spin_orbit_eV": 0.0, "magnetic_order": "antiferromagnetic"}, "notes_on_the_results": {"notes": ["The valence and conduction bands overlap, by at least 0.13 eV."]}, "run_times": {"this_property": ["HSE06 single point with band energies (18 atoms, 54 k-points, bands at 9 k-points, spin-polarised): 1.9 min on 16 vCPUs (Intel Xeon).", "HSE06 single point with band energies (18 atoms, 54 k-points, bands at 9 k-points, spin-polarised): 1.9 min on 32 vCPUs (Intel Xeon).", "PBEsol+U single point, 6 runs (18 atoms, 12 k-points, spin-polarised): 18 to 80 s each on 4 vCPUs (Intel Xeon), summing to 4.2 min.", "PBEsol+U search for the lowest filling of the orbitals (18 atoms, 12 k-points, spin-polarised, light settings): 1.9 min on 4 vCPUs (Intel Xeon).", "Together these used 1.9 vCPU-hours."]}}